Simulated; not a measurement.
{"formula": "CsIn2PuBr6", "space_group": "P1", "property": "magnetic ground state among collinear orders", "method": {"name": "r²SCAN+rVV10", "program": "dft", "known_error": "On compounds of Ce, Yb and the actinides in our tests, it told rightly whether a magnet has a net moment or is an antiferromagnet in 29 of 41, and gave moments to 30 of 43 that have no magnetic order."}, "notes": ["The moments are spins alone, and a site's is that within a sphere whose radius is about 0.4 of its atom's shortest bond.", "The values with spin–orbit coupling rest on a further run, with no atom moved and the spins started along c. All the others leave it out. A small change in an actinide's spin doesn't show that the coupling matters little.", "A partly filled 5f shell has several states in r²SCAN, and a calculation can end in one that is up to 0.1 eV per atom above the lowest, with another gap and another ranking of the magnetic orders. An order of the 5f electrons can distort a crystal far more here than it really does: in our tests it strained a cubic one by 3.5%.", "The moments on plutonium are the spins alone, without the orbital moment, which opposes the spin and is usually as large or larger. The real moments on plutonium, and their order, may be quite different, or they may vanish. With five 5f electrons plutonium's real moment is about 1 μB at most, and with six it is zero, so a larger spin here doesn't mean a larger real moment.", "r²SCAN puts the filled 5f levels of plutonium too high and the empty ones too low, so the real gap may be much wider than r²SCAN's, as it was by 1.5 to 2 eV in our tests of three dioxides.", "With spin–orbit coupling a gap in r²SCAN+rVV10 is usually too narrow, so it needn't be nearer the real one than the gap without."], "caution": "Some of these results are doubtful; see the notes after them.", "values": {"magnetic_order": "ferromagnetic", "kind_of_order_is_decided_in_this_method": false, "net_moment_μB_per_formula_unit": 5.0, "magnetisation_T": 0.16, "site_moments_μB": {"Pu": 4.81}, "with_spin_orbit": {"sizes_of_spin_moments_μB": {"Pu": 4.64}, "net_spin_moment_μB_per_formula_unit": 4.86}, "without_it_on_the_same_k_points": {"sizes_of_spin_moments_μB": {"Pu": 4.81}, "net_spin_moment_μB_per_formula_unit": 5.0}, "list_of_orders": [{"order": "spins opposed in all of the Pu–Pu pairs at 7.32 Å, all at 7.40 Å and all at 8.65 Å", "energy_meV_per_magnetic_atom": -0.2}, {"order": "spins opposed in all of the Pu–Pu pairs at 7.32 Å, none at 7.40 Å and none at 8.65 Å", "energy_meV_per_magnetic_atom": -0.2}, {"order": "parallel spins", "energy_meV_per_magnetic_atom": 0}, {"order": "spins opposed in none of the Pu–Pu pairs at 7.32 Å, all at 7.40 Å and none at 8.65 Å", "energy_meV_per_magnetic_atom": 0.1}]}, "structure": {"cell": {"a": 7.325, "b": 7.396, "c": 8.649, "alpha": 66.55, "beta": 69.25, "gamma": 61.39}, "sites": [["Cs", "1a", 0, 0, 0], ["In", "1a", 0.286, 0.2655, 0.2074], ["In", "1a", 0.8633, 0.6849, 0.7234], ["Pu", "1a", 0.6087, 0.3555, 0.5168], ["Br", "1a", 0.0372, 0.1137, 0.5638], ["Br", "1a", 0.2414, 0.5963, 0.3628], ["Br", "1a", 0.4898, 0.578, 0.7699], ["Br", "1a", 0.5034, 0.0588, 0.8428], ["Br", "1a", 0.6674, 0.0063, 0.4064], ["Br", "1a", 0.8095, 0.5482, 0.1803]], "relaxed_in": "r²SCAN+rVV10", "starting_structure": "a calculated one from the Alexandria database"}, "ground_state": {"method": "r²SCAN+rVV10", "program": "dft", "energy_above_hull_meV_per_atom": 64}, "notes_on_the_results": {"notes": ["By their coarse meshes of k-points, the list's energies can be several meV off.", "The crystal's relaxation began in space group R3 with 10 atoms in the primitive cell, and didn't keep that symmetry.", "The magnetic order is undecided, since the lowest states are too close to rank with confidence. One of them has opposed spins and no net moment, and the values are for another. The spins lie 7.3 Å or more apart and hardly couple, so they would be paramagnetic at all but the lowest temperatures.", "This is the lowest state found from 16 collinear starts. The list's distances and energies, per Pu, are from rougher runs with fewer k-points, on one structure close to the final one. The differences below zero are too small for those runs to tell, and the lowest had no final run. The list leaves out further states, from +1.0 up.", "The states in the list of orders may have different fillings of the f orbitals, and much of their differences in energy may not be a coupling of the spins.", "Parallel spins gain 94 meV per Pu by a distortion that changes the crystal's symmetry, to which an opposed order led. Much of that gain may come from another filling of the f orbitals, and not from the atoms' moves."]}}